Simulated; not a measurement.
{"reaction": "SnCl3(NEtMe) → SnCl3(NHMe) + C2H4", "what": "Loss of an alkene from NEtMe in trichloro(ethylmethylamido)tin, in the gas", "ligands": {"NEtMe": "ethylmethylamido", "NHMe": "methylamido"}, "about": "Each species is calculated as one uncharged molecule in vacuum, in its lowest form found, whatever its form in a real solid, liquid or vapour. Molecules are chosen to fill series, and some have never been made.", "series": ["Loss of an alkene from NEtMe in MCl3(NEtMe), in the gas", "Loss of an alkene from X in SnCl3X, in the gas", "Loss of an alkene from NEtMe in Sn(NEtMe)Z3, in the gas"], "method": {"program": "The DFT code, in Gaussian basis sets, with all electrons and scalar relativity (X2C).", "structures": "Shapes, conformers and spins were searched with the learned potential OrbMol-v2. The lowest few of each spin were then relaxed in PBE0-D3(BJ), which also gave the harmonic vibrations. That used x2c-TZVPPall on C and H, and the energies' basis on other atoms.", "energies": "Single points on those structures, each with a search for lower electronic states, in x2c-TZVPPall (quadruple zeta from K on) with added diffuse functions, and with no counterpoise correction. Open shells are unrestricted, and so is a singlet where that lowers it. Each species has the spin that is lowest in ωB97M-V, which is the main method. ωB97M(2) is a double hybrid.", "CCSD(T)": "On restricted Hartree–Fock orbitals, in x2c-TZVPPall, plus MP2's change on going to x2c-QZVPPall with added diffuse functions. Hf to Hg instead have cc-pwCVTZ-PP and cc-pwCVQZ-PP, with core potentials. The valence is correlated, with any shells just under it, and the rest is frozen. It isn't extrapolated to a complete basis.", "thermal_terms": "An ideal gas at 1 bar, of rigid rotors with PBE0-D3(BJ)'s unscaled harmonic vibrations. The entropy of modes under about 100 cm⁻¹ is damped by Grimme's formula. Only one conformer counts, so entropies and free energies of floppy molecules are rough. All the methods share these terms, and the spin–orbit shift.", "charges_and_bond_orders": "Intrinsic charges and spin populations come from the DFT code's own form of intrinsic atomic orbitals, and bond orders are Wiberg–Mayer indices in similar orbitals.", "spin_orbit_coupling": "Its shift is that of self-consistent two-component PBE0, in a triple-zeta basis with spin–orbit core potentials on heavy atoms. A light degenerate radical has its first-order lowering instead, and a free F, Cl or Br atom has its hydride's shift plus that lowering (an atom's from the DFT code's built-in PBE atom)."}, "check_against_measurements": "This kind of step is unchecked, as the check had no such case. On 16 measured enthalpies of reductive elimination (of H2, CH4, SiH4 or a halogen, mostly from groups 13 and 14), ωB97M-V is off by a mean of 11 kJ/mol (3.7%), and passes the marks that were set beforehand.", "check_of_the_search": "Of 139 random reactions that were searched again, with 2.5 times the effort and other random starts, 0 of 263 species and 2 of 32 saddles came out over 4 kJ/mol lower. The largest fall in a barrier was 41 kJ/mol (13%). The reaction enthalpies moved by a mean of 0.1 kJ/mol (0.04%). That leaves out 1 whose repeat hadn't ended.", "products_less_reactants": {"enthalpy_at_298_K_kJ_per_mol": {"ωB97M-V": 82.8, "PBE0-D3(BJ)": 95.9, "r²SCAN-D4": 87.5, "ωB97M(2)": 85.2, "CCSD(T)": 80.1}, "agreement": "The 5 values agree on its sign. They span 16 kJ/mol, or 19% of ωB97M-V's.", "its_parts_kJ_per_mol": {"ωB97M-V electronic energy": 93.0, "spin–orbit shift": 0.0, "PBE0-D3(BJ) zero-point energy": -13.9, "heating to 298 K": 3.7}, "PBE0-D3(BJ)_entropy_at_298_K_J_per_mol_K": 174, "ωB97M-V_Gibbs_energy_at_1_bar_kJ_per_mol": {"298 K": 31, "500 K": -5, "700 K": -41}, "D3(BJ)_dispersion's_part_of_PBE0's_value_kJ_per_mol": 15.2}, "barrier": {"path": "One step, in the reactant's spin, in which a hydrogen moves from the alkyl group's second carbon to the ligand's donor atom, whose bond to that group breaks. No other mechanism was searched, and one may be faster.", "search": "It's the lowest found in 16 tries with the learned potential OrbMol-v2, refined in PBE0-D3(BJ). Only the potential's own saddle, which lies close by, was followed downhill to both sides.", "check_against_measurements": "This kind of step is unchecked, as the check had no such case. A check on 9 measured activation energies (of β-hydride elimination from alkyls of B, Al and Ga, and of the decay of SiH4, Si2H6 and GeH4) missed its marks, as only 5 gave a saddle in PBE0. With ωB97M-V added for such saddles, 9 of the same cases give one, and ωB97M-V is off by a mean of 10 kJ/mol (6.3%), and most on Si2H6, whose saddle lies under its products. Its changes between like molecules are 83% off, and too few are clear for a verdict.", "from_the_separate_reactants_to_the_saddle_without_tunnelling": {"enthalpy_at_298_K_kJ_per_mol": {"ωB97M-V": 291.6, "PBE0-D3(BJ)": 258.1, "r²SCAN-D4": 237.8, "ωB97M(2)": 283.9, "CCSD(T)": 272.9}, "agreement": "The 5 values agree on its sign. They span 54 kJ/mol, or 18% of ωB97M-V's.", "its_parts_kJ_per_mol": {"ωB97M-V electronic energy": 307.4, "spin–orbit shift": 0.0, "PBE0-D3(BJ) zero-point energy": -16.2, "heating to 298 K": 0.4}, "PBE0-D3(BJ)_entropy_at_298_K_J_per_mol_K": 5, "ωB97M-V_Gibbs_energy_at_1_bar_kJ_per_mol": {"298 K": 290, "500 K": 290, "700 K": 290}, "D3(BJ)_dispersion's_part_of_PBE0's_value_kJ_per_mol": 1.3}, "saddle_in_PBE0-D3(BJ)": {"imaginary_wavenumber_cm⁻¹": 1248, "breaking": [{"bond": "C–H", "length_Å": 1.671, "order": 0.28}, {"bond": "N–C", "length_Å": 1.538, "order": 0.88}], "forming": [{"bond": "N–H", "length_Å": 1.158, "order": 0.57}], "moving_hydrogen's_intrinsic_charge_e": 0.28, "centre's_intrinsic_charge_e": 1.2, "atoms_Å": "Sn 0.000 0.000 0.000; Cl -0.332 -1.787 1.443; Cl -2.032 0.452 -1.040; Cl 0.610 1.872 1.269; C 2.850 -2.303 -2.079; C 2.688 -1.293 -1.015; N 1.374 -0.682 -1.531; C 1.640 0.452 -2.454; H 1.333 -1.616 -2.214; H 3.591 -2.129 -2.850; H 2.703 -3.341 -1.807; H 2.498 -1.692 -0.016; H 3.443 -0.509 -0.953; H 2.118 1.277 -1.928; H 2.302 0.093 -3.244; H 0.706 0.792 -2.899"}}, "rates": {"method": "Transition-state theory for this one path, with no tunnelling or recrossing. It's capped where the step or its reverse would outrun the collisions of hard spheres 5 Å across. It's the forward rate alone, in the high-pressure limit, so a small molecule at a reactor's pressure can be far slower, and a surface far faster. The rates aren't checked against measurements, and an error of 10 kJ/mol changes one 8-fold at 300 °C. The methods share their entropies, whose error can be tenfold too, and isn't in the spread.", "200 °C": {"log10_of_the_rate_per_s": {"ωB97M-V": -19.0, "PBE0-D3(BJ)": -15.3, "r²SCAN-D4": -13.1, "ωB97M(2)": -18.2, "CCSD(T)": -16.9}, "spread_across_methods_in_powers_of_ten": 5.9, "in_ωB97M-V": {"set_by": "the saddle", "ΔH_kJ_per_mol": 292, "log10_of_the_prefactor_of_exp(−ΔH/RT)_per_s": 13.2}}, "300 °C": {"log10_of_the_rate_per_s": {"ωB97M-V": -13.3, "PBE0-D3(BJ)": -10.3, "r²SCAN-D4": -8.4, "ωB97M(2)": -12.6, "CCSD(T)": -11.6}, "spread_across_methods_in_powers_of_ten": 4.9, "in_ωB97M-V": {"set_by": "the saddle", "ΔH_kJ_per_mol": 292, "log10_of_the_prefactor_of_exp(−ΔH/RT)_per_s": 13.3}}, "400 °C": {"log10_of_the_rate_per_s": {"ωB97M-V": -9.3, "PBE0-D3(BJ)": -6.7, "r²SCAN-D4": -5.2, "ωB97M(2)": -8.7, "CCSD(T)": -7.9}, "spread_across_methods_in_powers_of_ten": 4.2, "in_ωB97M-V": {"set_by": "the saddle", "ΔH_kJ_per_mol": 292, "log10_of_the_prefactor_of_exp(−ΔH/RT)_per_s": 13.3}}}, "species": [{"species": "SnCl3(NEtMe)", "name": "trichloro(ethylmethylamido)tin", "formula": "C3H8Cl3NSn", "spin": "singlet", "starts_relaxed": {"by the learned potential": 24, "by DFT, until clearly higher": 3}, "in_PBE0-D3(BJ)": {"bonds_to_the_centre": [{"ligand": "Cl", "count": 2, "distances_Å": {"Sn–Cl": 2.302}, "bond_order": 0.84, "relaxed_force_constant_N_per_m": 237, "ligand's_intrinsic_charge_e": -0.35}, {"ligand": "Cl", "count": 1, "distances_Å": {"Sn–Cl": 2.322}, "bond_order": 0.79, "relaxed_force_constant_N_per_m": 218, "ligand's_intrinsic_charge_e": -0.37}, {"ligand": "NEtMe", "count": 1, "distances_Å": {"Sn–N": 2.005}, "bond_order": 0.83, "relaxed_force_constant_N_per_m": 258, "ligand's_intrinsic_charge_e": -0.26}], "angles_degrees": {"Cl–Sn–Cl": [106, 107, 108], "Cl–Sn–N": [108, 113, 114]}, "centre's_charge_e": {"intrinsic": 1.33, "Bader": 2.08}, "dipole_moment_D": 3.3, "highest_filled_level_eV": -7.15, "orbital_gap_eV": 4.88, "zero_point_energy_kJ_per_mol": 299.4, "entropy_at_298_K_J_per_mol_K": 470, "strongest_harmonic_infrared_bands_[cm⁻¹,km/mol]": [[385, 132], [1062, 42], [1187, 47], [2975, 60], [2991, 72]], "atoms_Å": "Sn 0.000 0.000 0.000; Cl -1.281 -1.588 1.067; Cl -1.472 1.489 -0.970; Cl 1.169 1.127 1.659; C 2.187 -2.362 0.159; C 2.384 -1.442 -1.024; N 1.160 -0.775 -1.440; C 1.349 0.042 -2.626; H 1.926 -1.810 1.068; H 1.402 -3.093 -0.037; H 3.112 -2.896 0.377; H 3.183 -0.717 -0.806; H 2.727 -2.028 -1.886; H 2.138 0.798 -2.509; H 1.632 -0.610 -3.459; H 0.425 0.548 -2.902"}}, {"species": "SnCl3(NHMe)", "name": "trichloro(methylamido)tin", "formula": "CH4Cl3NSn", "spin": "singlet", "starts_relaxed": {"by the learned potential": 16, "by DFT, until clearly higher": 2}, "in_PBE0-D3(BJ)": {"bonds_to_the_centre": [{"ligand": "Cl", "count": 2, "distances_Å": {"Sn–Cl": 2.299}, "bond_order": 0.85, "relaxed_force_constant_N_per_m": 242, "ligand's_intrinsic_charge_e": -0.35}, {"ligand": "Cl", "count": 1, "distances_Å": {"Sn–Cl": 2.316}, "bond_order": 0.8, "relaxed_force_constant_N_per_m": 224, "ligand's_intrinsic_charge_e": -0.37}, {"ligand": "NHMe", "count": 1, "distances_Å": {"Sn–N": 1.993}, "bond_order": 0.85, "relaxed_force_constant_N_per_m": 277, "ligand's_intrinsic_charge_e": -0.29}], "angles_degrees": {"Cl–Sn–Cl": [106, 108, 110], "Cl–Sn–N": [108, 109, 115]}, "centre's_charge_e": {"intrinsic": 1.36, "Bader": 2.09}, "dipole_moment_D": 2.81, "highest_filled_level_eV": -7.75, "orbital_gap_eV": 5.37, "zero_point_energy_kJ_per_mol": 151.3, "entropy_at_298_K_J_per_mol_K": 425, "strongest_harmonic_infrared_bands_[cm⁻¹,km/mol]": [[385, 61], [396, 71], [497, 78], [1108, 67], [3020, 55]], "atoms_Å": "Sn 0.000 0.000 0.000; Cl -0.475 1.957 -1.108; Cl 0.638 0.525 2.164; Cl 1.801 -1.054 -0.967; C -1.545 -2.479 0.582; N -1.579 -1.210 -0.136; H -0.626 -3.012 0.336; H -2.377 -3.101 0.244; H -1.606 -2.386 1.671; H -2.443 -0.706 0.016"}}, {"species": "C2H4", "name": "ethylene", "formula": "C2H4", "smiles": "C=C", "spin": "singlet"}], "run_times": ["search over shapes, conformers and spins, with the learned potential OrbMol-v2, 3 runs (6 to 16 atoms): 14 to 102 s each on 4 vCPUs (AMD EPYC).", "PBE0-D3(BJ) relaxations and vibrations, in the DFT code (16 atoms): 473 s on 8 vCPUs (Intel Xeon).", "single points in four functionals, with PBE0's charges and bond orders, in the DFT code, 2 runs (16 atoms): 155 to 262 s each on 8 vCPUs (AMD EPYC).", "PBE0-D3(BJ) relaxations and vibrations, in the DFT code, 2 runs (6 to 10 atoms): 10 to 425 s each on 4 vCPUs (AMD EPYC).", "single points in four functionals, with PBE0's charges and bond orders, in the DFT code, 2 runs (6 to 10 atoms): 17 to 161 s each on 4 vCPUs (AMD EPYC).", "PBE0 single points without and with spin–orbit coupling, in the DFT code, 2 runs (16 atoms): 20 to 35 s each on 8 vCPUs (AMD EPYC).", "CCSD(T) in a triple-zeta basis, and MP2 in a quadruple-zeta one, in the DFT code, 3 runs (10 to 16 atoms): 68 to 441 s each on 16 vCPUs (AMD EPYC).", "PBE0 single points without and with spin–orbit coupling, in the DFT code, 2 runs (6 to 10 atoms): 3 to 21 s each on 4 vCPUs (AMD EPYC).", "CCSD(T) in a triple-zeta basis, and MP2 in a quadruple-zeta one, in the DFT code (6 atoms): 5 s on 4 vCPUs (AMD EPYC).", "search for the saddle point, with the learned potential OrbMol-v2 (16 atoms): 217 s on 4 vCPUs (AMD EPYC).", "PBE0-D3(BJ) saddle search and vibrations, in the DFT code (16 atoms): 261 s on 8 vCPUs (AMD EPYC)."]}